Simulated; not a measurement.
{"formula": "BaCuS3", "space_group": "P2_1", "property": "electric field gradients and quadrupole couplings", "method": {"name": "r²SCAN+rVV10", "program": "dft", "known_error": "In our tests on 74 crystals, 83 quadrupole couplings of various elements lay typically 10% from the measured ones, and within 25% four times in five, though small ones can be far off."}, "notes": ["The gradients are for atoms at rest. Vzz is the tensor's principal value of largest size. A coupling is the size of eQVzz/h, for the isotope's tabulated quadrupole moment Q (Stone, IAEA, INDC(NDS)-0833, 2021). A site's number counts its element's sites in the structure's order."], "caution": "Some of these results are doubtful; see the notes after them.", "values": {"sites": {"Ba": {"Vzz_1e21_V_per_m2": 2.74, "asymmetry": 0.5, "isotope": "137Ba", "quadrupole_coupling_size_MHz": 15.7, "highest_NQR_line_MHz": 8.15}, "Cu": {"Vzz_1e21_V_per_m2": -4.59, "asymmetry": 0.08, "Vzz_axis": "at 47° to its shortest bond (to S)", "isotope": "63Cu", "quadrupole_coupling_size_MHz": 24.4, "highest_NQR_line_MHz": 12.2}, "S1": {"Vzz_1e21_V_per_m2": 22.5, "asymmetry": 0.38, "isotope": "33S", "quadrupole_coupling_size_MHz": 37.7, "highest_NQR_line_MHz": 19.3}, "S2": {"Vzz_1e21_V_per_m2": 21.5, "asymmetry": 0.29, "isotope": "33S", "quadrupole_coupling_size_MHz": 36.1, "highest_NQR_line_MHz": 18.3}, "S3": {"Vzz_1e21_V_per_m2": 10.5, "asymmetry": 0.33, "isotope": "33S", "quadrupole_coupling_size_MHz": 17.6, "highest_NQR_line_MHz": 8.96}}}, "structure": {"cell": {"a": 4.926, "b": 6.29, "c": 7.888, "beta": 100.91}, "sites": [["Ba", "2a", 0.2556, 0, 0.2573], ["Cu", "2a", 0.4536, -0.0016, 0.845], ["S", "2a", 0.0984, 0.8928, 0.6399], ["S", "2a", 0.3008, 0.5041, 0.3764], ["S", "2a", 0.2991, 0.3035, 0.9419]], "relaxed_in": "r²SCAN+rVV10", "starting_structure": "a calculated one from the Alexandria database"}, "ground_state": {"method": "r²SCAN+rVV10", "program": "dft", "energy_above_hull_meV_per_atom": 64, "magnetic_order": "none"}, "notes_on_the_results": {"notes": ["Among the atoms of Cu, Vzz lies along 2 different directions.", "By Löwdin's projections, Cu's d orbitals hold 9.60 electrons, and dxy + dx²−y² − (dxz + dyz)/2 − dz² is −0.17, with z along the axis of Vzz. These counts move charge from anions to cations, so they compare only between sites with like neighbours, and to about 0.03 electron. A positive imbalance makes Vzz more positive, but uneven p orbitals, which aren't counted, often outweigh it.", "At Ba, S1, S2 and S3, a coarser mesh of k-points may change the gradient by up to a quarter, or by 0.04 × 10²¹ V/m² where it is small."]}, "run_times": {"this_property": ["r²SCAN+rVV10 single point with electric field gradients, 2 runs (10 atoms): 32 s (780 k-points) and 60 s (1,664 k-points) on 16 vCPUs (AMD EPYC).", "r²SCAN+rVV10 single point (10 atoms, 360 k-points): 27 s on 16 vCPUs (AMD EPYC).", "Together these used 32 vCPU-minutes."]}}